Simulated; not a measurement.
{"formula": "RbDyO2", "space_group": "R-3m", "property": "point defect", "of": {"defect": "interstitial Rb"}, "method": {"name": "HSE06 supercell at one k-point, with the atoms held where r²SCAN left them after a search in PBEsol, and corrected for its size", "program": "VASP 6.6.1, with our DFT code for the band gap and the permittivities, and pydefect 0.10.1 for the correction"}, "notes": ["Charges from +1 to −1 were calculated, in a supercell of 48 atoms whose images lie 9.7 Å apart. There, at one mean-value k-point, away from Γ, VASP relaxed six defect structures with PBEsol, and then, with r²SCAN, the best at each charge that the defect held. A relaxation stops, often at its first step in the second functional, once it is predicted to gain under 4 meV more in the first or 8 meV in the second, and that gain is counted. One that runs out of steps may have up to 50 meV left. The size correction (after Kumagai and Oba) uses a static permittivity of 10.0 to 17.0 by axis.", "Only its likeliest places were calculated, so a lower one may have been missed. Only the nearest neighbours are listed, so longer bonds may be left out.", "The remaining notes are on the crystal's structure and ground state.", "Dy is calculated as trivalent, with its 4f electrons held in the core, so their moment and levels are left out. Its PAW file is pslibrary's, regenerated with an added f projector that was set by agreement with VASP.", "The gap in r²SCAN is usually too narrow, but the 4f levels that are left out, above all Pr's and Tb's, can really lie inside a wide gap, and make the real one narrower still."], "caution": "Some of these results are doubtful; see the notes after them.", "structure": {"cell": {"a": 3.478, "c": 19.527}, "sites": [["Rb", "3a", 0, 0, 0], ["Dy", "3b", 0, 0, 0.5], ["O", "6c", 0, 0, 0.2253]], "relaxed_in": "r²SCAN", "starting_structure": "a measured one from the Crystallography Open Database"}, "values": {"host_band_gap_eV": 5.08, "stable_charges": [1, 0], "further_charges_may_be_stable": true, "transition_levels": [{"charges": "+1/0", "above_valence_band_eV": 5.04, "below_conduction_band_eV": 0.04, "kind": "shallow donor"}]}, "ground_state": {"method": "r²SCAN", "program": "our DFT code", "energy_above_hull_meV_per_atom": 0, "magnetic_order_without_4f_moments": "none"}, "notes_on_the_results": {"notes": ["VASP then ran HSE06 on three of the defect's structures and on the perfect cell, with the atoms held. Those are the states that were stable in r²SCAN or might become so, and the hybrid hasn't tested any other charge. The valence-band top is the perfect cell's highest level, moved by r²SCAN's step from its k-point to the true top, and the gap of 5.1 eV is HSE06's by our DFT code. The 4f electrons of Dy are held in the core, so any band edge, level or trapping that they would bring is left out.", "As the Fermi level rises through the gap, the defect's charge goes from +1 to 0. (+1/0) is shallow: no deeper state of its electron was found, and a hydrogen-like model with a calculated band mass of 0.57 free-electron masses binds it by roughly 0.038 eV. No negative state was found to be stable in the gap (but no starting structure put a second electron into the first one's distortion).", "Counting from the valence-band top, the study from r²SCAN's energies, in the same gap, has (+1/0) at 4.84 eV. That study's energy at a charge of 0 isn't plain r²SCAN's, whose self-interaction tends to spread a carrier. The trapped electron's energy is taken from its orbital, as calculated in the same structure without that carrier. Not all of that study's levels are settled.", "At a charge of +1, it has 4 O at 2.57 to 2.67 Å, 3 Rb at 2.80 Å and 1 Dy at 2.97 Å, and 2 Rb atoms have moved 0.7 to 0.8 Å away from it.", "These further numbers aren't settled. Another state at a charge of 0 isn't counted, since a carrier has a wide orbital, which in so small a cell gains too much by exchange with itself. If it is counted, then by HSE06's own states, at +1 and 0, (+1/0) lies 0.08 eV below the conduction-band bottom. The energy of so spread an electron depends on the cell. At its one k-point, the perfect crystal's lowest empty level lies 0.35 eV above the conduction-band bottom, and the electron gains up to 0.16 eV by exchange with itself.", "A shallow level's depth isn't the hybrid's own, since the model takes its mass and permittivity from the study in r²SCAN. HSE06 often makes so wide a gap too narrow, by a few tenths of an eV or, in the widest, by over 2 eV, so levels may lie further from one edge or both than is given, and one just inside the true gap may be missed.", "Another form of this crystal is 2 meV per atom lower, so this one may be unstable to a distortion that this supercell can't hold."], "on_the_method": {"known_error": "This sort of defect wasn't checked systematically, but donors' levels deeper than 0.1 eV were 0.3 eV from measured ones on average, and anion vacancies' 0.5 eV."}}, "run_times": {"this_property": ["Our DFT code, r²SCAN single point (4 atoms, 196 k-points): 5 s on 4 vCPUs (AMD EPYC).", "Our DFT code, HSE06 single point with band energies (4 atoms, 81 k-points, bands at 2 k-points): 19 s on 16 vCPUs (AMD EPYC).", "Our DFT code, r²SCAN single point with band energies (4 atoms, 432 k-points, bands at 4 k-points): 7 s on 4 vCPUs (AMD EPYC).", "Our DFT code, r²SCAN DFPT Γ-point phonons, permittivity and Born charges with their ground state (4 atoms, 196 k-points, 256-point k-mesh for the field's response in a reduced basis, 672-point k-mesh for the sum of the electric susceptibility): 99 s on 4 vCPUs (Intel Xeon 6975P-C).", "pydefect, finite-size charge corrections, 10 runs: 2 to 3 s each on 4 vCPUs, summing to 29 s.", "Its runs, timed or not, include those on the perfect crystal, and the semilocal search for the defect's structures."]}}